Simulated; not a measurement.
{"formula": "TiO2", "space_group": "C2/m", "property": "point defect", "of": {"defect": "Tb on Ti's site", "site": ["Ti", "4i", 0.1007, 0, 0.2097]}, "method": {"name": "r²SCAN supercell at one k-point, searched from several starting structures in PBEsol, relaxed in VASP, given its energies by single points in our DFT code, corrected for its size, and set against HSE06's band edges, with the 4f electrons of Tb held in the core, as many as Tb³⁺ has", "program": "VASP 6.6.1 for the supercells' structures, with our DFT code for their energies, our DFT code for the band edges and the permittivity, and pydefect 0.10.1 for the correction", "known_error": "This sort of defect wasn't checked systematically, but donors' levels deeper than 0.1 eV were 0.4 eV from measured ones on average, and anion vacancies' 0.6 eV; any level at which the 4f shell of Tb gains or loses an electron is missing, and so is any charge that needs one; formation energies were 0.5 eV off for Schottky and Frenkel pairs, nearly all in halides, and a like calculation of neutral oxygen vacancies was 0.8 eV off. All those tests but the oxygen vacancies' had VASP's energies for the supercells, and not our DFT code's. The cells weren't relaxed again in our DFT code, which would usually change the energies only slightly."}, "notes": ["The 4f electrons of Tb are held in the core, so any band edge, level or trapping that they would bring is left out.", "This Tb has no valence electron left to give once the defect's charge is −1, so at +3 the further holes are on the host's atoms, some of which may have formed a new bond. Only the nearest neighbours are listed, so longer bonds may be left out. In such a compound of Ti, HSE06's gap may be too wide as well as too narrow, and the levels' depths err with it. The edges' error also passes into the formation energies of charged states, and of those with a shallow or localised carrier.", "The remaining notes are on the crystal's structure and ground state.", "In a wide-gap oxide of Ti, V, Nb, Ta, Mo or W, the gap in r²SCAN is typically 0 to 15% below the measured edge of absorption, by our tests."], "caution": "Some of these results are doubtful; see the notes after them.", "values": {"host_band_gap_eV": 4.38, "stable_charges": [3, -1], "transition_levels": [{"charges": "+3/-1", "above_valence_band_eV": 1.08, "below_conduction_band_eV": 3.3}], "formation_energy_with_fermi_level_at_valence_band_top_eV": {"+3": null, "+2": null, "+1": null, "-1": 4.2}, "formation_energy_with_fermi_level_in_mid_gap_eV": 2.01, "growth_for_these_energies": {"favours_the_defect": "most", "chemical_potentials_from_elements_at_0_K_eV": {"Tb": -8.56, "Ti": -7.77}, "in_equilibrium_with": ["O₂ gas at 1000 K and 1 bar", "solid Tb₂Ti₂O₇ from the Materials Project"]}}, "structure": {"cell": {"a": 12.187, "b": 3.733, "c": 6.561, "beta": 107.01}, "sites": [["Ti", "4i", 0.1007, 0, 0.2097], ["Ti", "4i", 0.1944, 0, 0.7827], ["O", "4i", 0.0583, 0, 0.8705], ["O", "4i", 0.133, 0, 0.5036], ["O", "4i", 0.264, 0, 0.1531], ["O", "4i", 0.3615, 0, 0.7942]], "relaxed_in": "r²SCAN", "starting_structure": "a calculated one from the Materials Project"}, "ground_state": {"method": "r²SCAN", "program": "our DFT code", "energy_above_hull_meV_per_atom": 0, "magnetic_order": "none"}, "notes_on_the_results": {"notes": ["Charges from +3 to −1 were calculated, in a supercell of 96 atoms whose images lie 9.9 Å apart. There, at one mean-value k-point, away from Γ, VASP relaxed 21 defect structures with PBEsol, and then, with r²SCAN, the best at each charge that the defect held. A relaxation stops, often at its first step in the second functional, once it is predicted to gain under 4 meV more in the first or 8 meV in the second, and that gain is counted. One that runs out of steps may have up to 50 meV left. The size correction (after Kumagai and Oba) uses a static permittivity of 26 to 32 by axis. Of two sites it is on the one that is lowest at a charge of −1, by 0.12 eV in PBEsol. Its other charges were started only there, and on another site its levels may differ.", "Aligned by the mean electrostatic potential, HSE06's valence-band top lies 0.63 eV below r²SCAN's, and its conduction-band bottom 0.57 eV above r²SCAN's, whose gap is 3.18 eV with the supercell's settings. Unless it is said below, a deep level stays put while those edges move, so its depth changes by that edge's shift.", "The formation energies and levels are from single points in our DFT code with r²SCAN, at the same k-point, on the structures that VASP relaxed: the perfect cell's and the defect's at charges of +3, +2, +1 and −1, and also as the trapped hole distorts it. The elements' energies are our DFT code's too, as the chemical potentials are. The structures, the spins, the orbitals that decide which states count and the relaxation that follows a capture are VASP's. So are r²SCAN's own gap and band edges above. Our DFT code holds the 4f electrons of Tb in the core too, with an f projector that was set by agreement with VASP.", "The level (+3/−1) takes more than one electron at once, but a charge between may be stable, so a negative U isn't shown.", "At a charge of −1, it has 6 O at 2.07 to 2.35 Å, where Ti had 6 O at 1.85 to 2.13 Å. At a charge of +3, it has 6 O at 2.13 to 2.50 Å, where Ti had 6 O at 1.85 to 2.13 Å, and one O atom has moved 2.3 Å off its site.", "The following capture's numbers are only for information, and aren't settled, since one of its two states is never stable. At a charge of 0 the defect can capture an electron from the conduction-band bottom, which frees 3.63 eV. The atoms then move, by 1.7 amu^½ Å in mass-weighted distance, and give 0.97 eV to phonons, so the emission peaks at 2.67 eV. Of that relaxation, 0.25 eV is the correction for the cell's size, mostly for the ions' polarisation beyond it. The motion and its forces are only those within the cell. By the forces that set off that motion, the phonons' mean energy is 69 meV, and so the Huang–Rhys factor is 14. That makes the band 0.61 eV wide at half its height in the cold, and 0.65 eV at 300 K. The two states' parabolas cross 1.8 eV up, which is the classical barrier to capture without light. Any error in HSE06's gap passes into these energies. This capture is at the level (0/−1), 0.75 eV above the valence-band top and 3.63 eV below the conduction-band bottom. That isn't among the levels above, since the state at a charge of 0 misses being stable by 0.34 eV where it comes nearest. In that state the hole traps itself. 64% of its orbital is on one O, with 15% in all on two more O nearby. The first O's 3 bonds to Ti, of 1.92 to 2.04 Å, lengthen by 0.11 Å.", "With the Fermi level at the valence-band top, the formation energy is 3.46 eV at a charge of 0. By these runs that charge is never stable.", "O₂ is taken as no richer than at 1000 K and 1 bar, and all else is at 0 K. With the Fermi level near enough to the valence-band top, or less than 0.18 eV below the conduction-band bottom, its energy is below zero, so it would form until it had pushed the Fermi level back.", "Another form of this crystal is 2 meV per atom lower, so this one may be unstable to a distortion that this supercell can't hold.", "With two or more holes, this defect may have a lower structure than the search found, since two O atoms can then bond, and not every pair was tried. So the values that this is likeliest to change aren't given, and the others are for the structures that were found."]}, "run_times": {"this_property": ["Our DFT code, r²SCAN single point, 2 runs: 7 s (12 atoms, 72 k-points) and 24 s (96 atoms, 1 k-point) on 4 vCPUs.", "Our DFT code, r²SCAN single point, 5 runs (96 atoms, 1 k-point, charged cell): from 12 s to 24 s (spin-polarised) on 16 vCPUs (Intel Xeon), summing to 77 s.", "Our DFT code, HSE06 single point with band energies (12 atoms, 36 k-points, bands at 6 k-points): 52 s on 16 vCPUs (AMD EPYC).", "Our DFT code, r²SCAN single point with band energies, 2 runs (12 atoms, 135 k-points): 7 s (bands at 4 k-points) and 17 s (bands at 18 k-points) on 4 vCPUs.", "Our DFT code, r²SCAN DFPT Γ-point phonons, permittivity and Born charges with their ground state (12 atoms, 72 k-points, further k-points of its own for the field's response): 17 s on 16 vCPUs (AMD EPYC).", "pydefect, finite-size charge corrections, 32 runs: 2 to 4 s each on 4 vCPUs, summing to 87 s.", "Its runs, timed or not, include those on the perfect crystal, and any on an element, but not those behind its hull of competing phases."]}}